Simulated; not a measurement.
{"fragment": "CHC", "formula": "C2H", "covered_by": "Al*, 16 in the cell, or 15.8 a nm²", "face": "RhAl(110)", "about": "Part of a network of reactions for the thermal atomic layer deposition of RhAl on itself. The slab was cut from the crystal at rev-vdW-DF2's lattice (a = 2.990 Å), and is 6.4 Å thick, with its lowest 50% of atoms held and Al and Rh outermost. In rev-vdW-DF2 it had the lowest surface energy of 8 endings of 5 low-index faces that aren't polar, each in its smallest cell, at chemical potentials midway between those of the film's equilibria with its two neighbouring solids. In rev-vdW-DF2's tests of this slab with Cl, CO and an adatom, a finer k-mesh than the energies' moved an energy of adsorption by up to 0.04 eV (2.3%), a wider cell (where the site was the same) by 0.009 eV (0.5%), and more held layers by 0.06 eV (3.7%), where the percentages are of those energies' mean size.", "method": "Plane-wave PAW DFT in our DFT code. rev-vdW-DF2 made the structures and vibrations, from starts that learned potentials proposed, and r²SCAN+rVV10, optB88-vdW and RPBE are single points on those structures. optB88-vdW is close kin to rev-vdW-DF2, so their agreement shows little. RPBE has no dispersion, so it binds large fragments too weakly, to the slab and to each other. A star marks what is adsorbed. Energies are electronic, with no zero-point energy unless they say so. PET-MAD ran with D3 dispersion. The slab is Al32Rh32, with its lowest 32 atoms held, in a cell of 1.01 nm² by 25 Å, with a dipole correction. Its k-mesh is 2×2 shifted for structures and 3×3 for energies, which are extrapolated from a Gaussian smearing of 0.2 eV. Each energy had a search for lower electronic states. rev-vdW-DF2's also tested for a magnet, and the other methods have spin only where it found one. In a bond or a structure the slab's atoms are marked (s) and the layer's (l), and z is from the slab's highest atom under the layer alone. Atoms count as bonded within 1.22 times the sum of their covalent radii plus 0.1 Å, and hollows of different stacking aren't told apart. Wavenumbers are with the slab held still, so by the reduced mass the stretch of a bond to one of its atoms is too low, by up to about half where that atom is much the lighter. The layer is held still too, so the stretch of a heavy atom's bond to one of its light atoms can be several times too low. The layer serves as the surface. Its atoms stay near their places in the lowest arrangement found in which all touch the slab, and none of the slab's moves by over about 1.8 Å. Each energy is taken against that layer alone. Whatever the equation names is added to the whole layer. Whether such a layer would form, or last at a process's temperature, isn't tested here.", "the_layer_alone_in_rev-vdW-DF2": {"copies_by_their_bonds": {"Al to 1 Al and 1 Rh": 4, "Al to 1 Al and 2 Rh": 4, "Al to 2 Al and 1 Rh": 4, "Al to 2 Al": 2, "Al to 2 Al and 2 Rh": 2}, "contacts_of_bonding_length_between_copies": {"Al–Al": 48}}, "known_errors": ["Against 9 binding energies of H, O and small molecules on Ru, Rh and Ir, derived from measurements, the mean absolute error was 0.33 eV (29% of the mean size) in rev-vdW-DF2, 0.49 (43%) in r²SCAN+rVV10, 0.33 (29%) in optB88-vdW and 0.29 (25%) in RPBE. In rev-vdW-DF2, all of them were too strong. RPBE's error is mostly that of NH₃ and two alkanes, which it binds too weakly or not at all. In rev-vdW-DF2, 7 differences between them of over 0.2 eV (0.61 on average) were 25% off, and 100% had the right sign. So rev-vdW-DF2 missed our pass mark (0.2 eV and 25%, with differences under 50% off and 85% right in sign). Trends between faces are barely tested. No measured case had a halogen, a precursor or a large ligand, or was on Mo or a compound.", "That check is of clean faces. Among spectators only two values were checked, water's binding among O on Ru and CO's barrier to burning among O on Rh (with 0.44 of a layer, against the measured 0.5), and the mean absolute error was 0.18 eV (20% of the mean size) in rev-vdW-DF2, 0.33 (37%) in r²SCAN+rVV10, 0.18 (21%) in optB88-vdW and 0.27 (30%) in RPBE. These are too few for a pass.", "A lower arrangement may exist. A fragment that is no step's reactant has seldom had such a start.", "Of 161 random states and tops on covered faces, a search twice as long from another seed found one lower by over 0.1 eV for 29 (18%), by 1.12 eV at most, and only a higher one for 25. It found one for 1 of the 2 that had none.", "In 14 random cases with no spin in the narrower cells, VASP's r²SCAN+rVV10 gave the saddles' heights over their two ends within 0.008 eV of this program's on average (1.0% of their mean size), and 0.04 eV at worst."], "search": "The learned potential PET-MAD relaxed 40 starts, and then 16 changes to the lowest. Another learned potential relaxed the lowest again, with more starts. DFT relaxed 5 of the proposed structures.", "reaction": "2 CH4(g) → CHC* + 3.5 H2(g)", "its_energy_eV": {"covered": {"rev-vdW-DF2": 3.43, "r²SCAN+rVV10": 4.04, "optB88-vdW": 3.18, "RPBE": 4.2, "range": "1.02 eV, 27% of their mean size (0.86 eV without RPBE)", "signs": "agree"}, "clean": {"rev-vdW-DF2": 3.07, "r²SCAN+rVV10": 3.29, "optB88-vdW": 3.1, "RPBE": 3.76}}, "rise_from_the_clean_face_eV": {"rev-vdW-DF2": 0.36, "r²SCAN+rVV10": 0.74, "optB88-vdW": 0.08, "RPBE": 0.44, "range": "0.66 eV, 163% of their mean size (0.66 eV without RPBE)", "signs": "agree"}, "in_rev-vdW-DF2": {"bonded": "C to 3 Al; C to 2 Al", "bonded_on_the_clean_face": "C to 1 Al and 2 Rh (×2)", "bonds_to_the_slab_Å": {"C1–Al(l)": [1.95, 2.01, 2.23], "C2–Al(l)": [1.99, 2.12]}, "own_bonds_Å": {"C1–C2": 1.41, "C2–H3": 1.1}, "bader_charge_e": "not given, as its basins were doubtful", "work_function_eV": {"the_layer_alone": 4.21, "with_it": 4.18}, "wavenumbers_cm-1": "298 310 377 499 517 687 1086 1203 2940", "structure_Å": "C1 0.00 0.00 3.13; C2 -0.22 1.32 3.56; H3 -0.70 1.52 4.53; Al(l) -1.55 1.07 1.94; Al(l) -0.96 -1.68 3.27; Al(l) 1.46 -0.76 1.96; Al(l) 0.47 2.80 2.42"}, "notes_on_the_results": {"doubts": ["CHC* moves an atom of the slab or the layer by 1.55 Å, so it doesn't simply lie on the face as that was cut.", "In rev-vdW-DF2 2 of 5 starts of CHC* didn't stay as they were. The lowest of those moved an atom of the surface by 1.8 Å, 0.09 eV above the given state."]}, "run_times": ["a search for a fragment's layers with the learned potential PET-MAD (84 atoms): 952 s on 16 vCPUs (AMD EPYC).", "anneals by molecular dynamics, and relaxations with a learned potential, and not DFT (80 atoms): 127 s on one shared H100.", "relaxations with a learned potential, and not DFT, 2 runs (80 to 83 atoms): 1 to 19 s each on one shared H100.", "rev-vdW-DF2 relaxation of a slab in our DFT code, 8 runs (80 to 83 atoms): 39 to 370 s each on 16 vCPUs (AMD EPYC, Intel Xeon).", "rev-vdW-DF2 single point on a slab in our DFT code, with a search for lower electronic states, 4 runs (80 to 83 atoms): 18 to 218 s each on 16 vCPUs (AMD EPYC).", "a search for a fragment's poses with the learned potential PET-MAD (83 atoms): 193 s on 16 vCPUs (AMD EPYC).", "r²SCAN+rVV10 single point on a slab in our DFT code, with a search for lower electronic states, 2 runs (80 to 83 atoms): 91 to 133 s each on 16 vCPUs (AMD EPYC).", "optB88-vdW single point on a slab in our DFT code, with a search for lower electronic states, 2 runs (80 to 83 atoms): 45 to 53 s each on 16 vCPUs (Intel Xeon).", "RPBE single point on a slab in our DFT code, with a search for lower electronic states, 2 runs (80 to 83 atoms): 30 to 141 s each on 16 vCPUs (AMD EPYC, Intel Xeon).", "rev-vdW-DF2 force constants of an adsorbate by finite differences in our DFT code (83 atoms): 431 s on 16 vCPUs (AMD EPYC)."]}